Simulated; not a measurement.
{"formula": "Pb2MnO4", "space_group": "P-42_1c", "property": "relaxed structure and ground state", "method": {"name": "PBE0", "program": "dft", "in_general": "The crystal is relaxed with density functional theory in a plane-wave PAW code, using PBE0, a hybrid functional with a quarter of exact exchange, with spin. DFT starts from a learned potential's guess (PET-MAD or PET-OMat) where that lies near the starting structure, and from the starting structure too where the guess goes far. A few collinear magnetic orders are tried wherever a moment survives, and the relaxation keeps the starting symmetry unless such an order lowers it. All this is at 0 K, for perfectly ordered crystals, without zero-point energy, spin–orbit coupling, a Hubbard U or long-range dispersion forces. Here r²SCAN relaxes each crystal first and searches its magnetic orders. PBE0 then relaxes it again on a coarser k-mesh, and its energy is corrected to the usual mesh by the change that r²SCAN shows between the two. In HSE06, where we tested it, that leaves an error of about 2 meV per atom in an insulator, and up to 20 in a metal. Where both functionals give a crystal no moments and a gap of over 0.15 eV, and r²SCAN shows that the coarser mesh displaces its structure, that is corrected in the same way.", "caveats": ["Spin–orbit coupling, which is left out, may narrow this gap. In our tests on 186 insulators with lead, pooled over methods from PBE and r²SCAN to hybrids and G₀W₀, it took 0.3 eV off the gap in the median, and up to 1.4."]}, "structure": {"cell": {"a": 12.923, "c": 5.114}, "sites": [["Pb", "8e", 0.0009, 0.3278, 0.2053], ["Pb", "8e", 0.0765, 0.1255, 0.7548], ["Mn", "8e", 0.1963, 0.7726, 0.763], ["O", "8e", 0.0611, 0.7742, 0.8973], ["O", "8e", 0.0878, 0.1897, 0.3453], ["O", "8e", 0.1451, 0.721, 0.4377], ["O", "8e", 0.1752, 0.2559, 0.9227]], "relaxed_in": "PBE0", "starting_structure": "a measured one from the Crystallography Open Database", "before_relaxation": {"space_group": "P-42_1c", "cell": {"a": 12.773, "c": 5.142}, "sites": [["Pb", "8e", 0.007, 0.3308, 0.2039], ["Pb", "8e", 0.0776, 0.1221, 0.7563], ["Mn", "8e", 0.1959, 0.7719, 0.7633], ["O", "8e", 0.055, 0.772, 0.928], ["O", "8e", 0.082, 0.186, 0.38], ["O", "8e", 0.138, 0.713, 0.445], ["O", "8e", 0.165, 0.251, 0.945]]}}, "values": {"volume_Å3_per_atom": 15.25, "density_g_per_cm3": 8.3, "formation_energy_eV_per_atom": -1.359, "band_gap_eV": 3.14, "least_direct_gap_eV": 3.33, "magnetic_order": "antiferromagnetic", "net_spin_moment_μB_per_formula_unit": 0.0, "largest_atomic_spin_moment_μB": 2.59}, "measured": ["Measured at an unlisted temperature: a = 12.773 Å and c = 5.142 Å (Teichert and Müller-Buschbaum, Zeitschrift für anorganische und allgemeine Chemie, 1991; COD 2002499). The relaxed volume is 1.8% larger. In the measured cell, the relaxed fractional coordinates put every atom within 0.20 Å of its measured place. One Mn atom's 6 nearest O in the measured crystal lie at a mean of 1.97 Å, and in the relaxed one the same atoms lie at a mean of 1.90 Å. Either the calculation or the measurement may be at fault, since published coordinates are often much less sure than the cell."], "notes_on_the_results": {"notes": ["Relaxed Pb₂MnO₄: space group P-42_1c, 56 atoms in the primitive cell, 15.25 Å³ per atom, 8.30 g/cm³", "Neighbours: Pb1 has 4 O (3 at 2.20 to 2.32 and 1 at 2.83 Å) [PbO₃ trigonal pyramid; 1 more O at 3.20 Å]. Pb2 has 5 O (3 at 2.26 to 2.32 and 2 at 2.75 to 2.81 Å) [2 more O at 3.14 to 3.16 Å]. Mn has 6 O at 1.88 to 1.93 Å [MnO₆ octahedron, angles 80 to 99°]. O1 has 1 Mn at 1.88 Å and 3 Pb (1 at 2.20, 1 at 2.32 and 1 at 2.75 Å). O2 has 1 Mn at 1.89 Å and 2 Pb at 2.23 and 2.26 Å. O3 and O4 have 2 Mn at 1.90 to 1.93 Å (99 to 100° apart) and 2 Pb (1 at 2.28 to 2.32 and 1 at 2.81 to 2.83 Å). The shortest Mn–Mn distance is 2.91 Å, Pb–Mn 3.27 Å and Pb–Pb 3.62 Å.", "DFT ends in this structure both from the starting structure and from a learned potential's guess. Those two relaxations were in r²SCAN, from whose result PBE0 went on.", "Formation energy: −1.359 eV per atom, from fcc Pb (space group Fm-3m), antiferromagnetic δ-Mn (space group Im-3m, not its usual form) and O₂ molecules.", "Magnetism: undecided, since the lowest states are too close to rank with confidence. One has a net moment of 0.7 μB per formula unit, and the results here are for another, which is antiferromagnetic, with no net moment. That doubt is from r²SCAN's search. Spins are opposed in all of the Mn–Mn pairs at 2.91 Å. The spins form alternating (001) layers, 2.6 Å apart. The moments within atomic spheres, whose radii are about 0.4 of each atom's shortest bond and so grow with it, are Mn ±2.59 μB. r²SCAN searched the magnetic orders from 24 collinear starts, and its best with opposed spins was then relaxed in PBE0, as were parallel spins. In PBE0 it lies 1.9 meV per Mn below them. In r²SCAN itself, the best order with opposed spins lies 3.2 meV per Mn below parallel spins.", "r²SCAN had relaxed the crystal to 15.21 Å³ per atom.", "Band gap (PBE0): 3.14 eV, indirect, from Γ to a point near k = (0, 0, 0.36). The least direct gap is 3.33 eV, at a point near k = (0, 0, 0.33). Spin–orbit coupling, which is left out, may narrow this gap. In our tests on 186 insulators with lead, pooled over methods from PBE and r²SCAN to hybrids and G₀W₀, it took 0.3 eV off the gap in the median, and up to 1.4. On this structure r²SCAN's gap is 1.78 eV, and its least direct gap is 1.91 eV. Here k is in the reciprocal axes of the conventional cell."]}, "run_times": {"this_calculation": ["The learned potential PET-OMat, first guess at the structure, which DFT may not use (56 atoms): 12 s on 4 vCPUs (AMD EPYC).", "r²SCAN single point, 29 runs (56 atoms, spin-polarised): from 16 s (8 k-points, light settings) to 3.0 min (40 k-points) on 16 vCPUs, summing to 20 min.", "r²SCAN single point, 4 runs (56 atoms): from 53 s (8 k-points, light settings) to 2.1 min (4 k-points, spin-polarised) on 4 vCPUs (Intel Xeon), summing to 6.6 min.", "r²SCAN relaxation, 4 runs (56 atoms, 12 k-points, spin-polarised): from 54 s to 2.4 min (both of those: 5 steps) on 16 vCPUs, summing to 5.7 min.", "PBE0 single point, 3 runs (56 atoms, 4 k-points, spin-polarised): 69 s to 4.3 min each on 32 vCPUs, summing to 7.6 min.", "PBEsol+U single point, 3 runs (56 atoms, 4 k-points, spin-polarised): 2.5 to 2.6 min each on 4 vCPUs (Intel Xeon), summing to 7.6 min.", "PBE0 single point, 3 runs (56 atoms, 4 k-points, spin-polarised): 6.2 to 14 min each on 32 vCPUs, summing to 27 min.", "PBE0 relaxation, 2 runs (56 atoms, 4 k-points, spin-polarised, 6 steps): 3.2 to 4.5 min each on 32 vCPUs.", "r²SCAN single point with band energies, 3 runs (56 atoms, 40 k-points, spin-polarised): from 2.2 min (bands at 21 k-points) to 6.3 min (bands at 23 k-points) on 16 vCPUs (Intel Xeon), summing to 13 min.", "PBE0 single point with band energies (56 atoms, 6 k-points, bands at 1 k-point, spin-polarised): 8.4 min on 32 vCPUs (Intel Xeon).", "Together these used 39 vCPU-hours."]}}